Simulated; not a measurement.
{"material": "amorphous Si₀.₈Ti₀.₂O₂ on 4H-SiC", "family": "amorphous insulators on GaN and silicon carbide", "design": {"channel": "4H-SiC", "host": "Si", "guest": "Ti", "share": 0.2, "nitrogen": 0}, "what": "one periodic stack of amorphous Si₀.₈Ti₀.₂O₂ and 4H-SiC(0001), with two interfaces", "formula": "Ti7C120H24O82Si148", "method": "Quenched from the melt with the learned potential PET-MAD, and partly relaxed in r²SCAN with the channel's inner planes held. The barriers use this stack's line-up, HSE06 edges for the channel, and dielectric-dependent PBE0 edges for the vibrating glass. The channel is two mirrored halves, whose backs are capped with hydrogen and face each other across a gap.", "check_against_measurements": {"summary": "Barriers for holes were compared with 18 photoemission values from three groups, mostly of simple oxides on GaN. A change of insulator within one group's values was 0.63 eV off, against 1.03 eV for predicting no change, but among the metal oxides alone it was hardly better than predicting no change. Barriers for electrons failed the same check (1.6 eV off, no better than no change), and oxynitrides, the interface's own dipole and the other properties are unchecked.", "properties": {"barrier for holes": {"bar": "missed, with an error in a change of 0.63 eV, where 0.5 was allowed and predicting no change gives 1.03", "least_change_taken_as_resolved": "0.65 eV"}}, "failed": {"barrier for electrons": "an error in a change of 1.63 eV, against a bar of 0.50 and 1.60 for predicting no change"}}, "known_limit": "Against 12 measured cases on GaN and SiC, ten of this method's conduction edges were within about 0.8 eV, as often high as low. MgO's was about 3 eV too low, and that of an oxide of Al and Ti 1.5 eV too high. So a change in the barrier for electrons between insulators was no better than predicting none.", "caveats": ["By our own rule, a cell is partly crystallised if its cations' strongest Bragg peak is over half a perfect crystal's. Glassy ones have 0.15 to 0.4 of it, and some lie between.", "The hybrid's gaps of these glasses can miss those of real films by about 2 eV either way. Silica's is 9.9 eV against a measured 8.9 (Afanas'ev and Stesmans, 2000), and MgO's barriers on GaN are 2.3 eV for holes and 0.1 for electrons, against a measured 1.2 and 2.8 (Supardan and colleagues, 2019)."], "against_photoemission": "This very pair wasn't compared. In the check's SiO₂ on 4H-SiC, the insulator's conduction edge over the channel's valence edge is 0.13 eV above one group's measured value, and the barrier for holes is 0.88 eV above one group's measured value. This design may miss by another amount.", "quench_ps": 13.8, "partly_crystallised": false, "strongest_bragg_peak_of_the_cations": 0.19, "barriers_ev": {"electrons": 1.295, "holes": 3.325}, "r2scan_gap_at_one_k_point_ev": 2.568, "largest_force_left_ev_angstrom": 0.054, "structure_from_learned_potential": {"lattice_angstrom": [[9.228, 5.328, 0.0], [-9.228, 5.328, 0.0], [0.0, 0.0, 45.992]], "sites_fractional": [["Si", 0.9991, 0.5042, 0.5947], ["Si", 0.179, 0.8415, 0.5975], ["Si", 0.9992, 0.0071, 0.5945], ["Si", 0.1636, 0.3384, 0.5949], ["Si", 0.3281, 0.6659, 0.5971], ["Si", 0.3265, 0.1743, 0.5954], ["Si", 0.4969, 0.5033, 0.5944], ["Si", 0.6671, 0.8406, 0.5953], ["Si", 0.5001, 0.0169, 0.595], ["Si", 0.6663, 0.3468, 0.5968], ["Si", 0.8424, 0.6799, 0.5983], ["Si", 0.8333, 0.1708, 0.596], ["C", 0.1674, 0.6717, 0.5822], ["C", 0.3317, 0.0089, 0.5814], ["C", 0.1633, 0.1731, 0.5812], ["C", 0.3323, 0.5047, 0.5815], ["C", 0.4961, 0.8392, 0.5846], ["C", 0.4974, 0.3364, 0.5818], ["C", 0.6696, 0.6722, 0.5835], ["C", 0.8317, 0.0041, 0.5808], ["C", 0.67, 0.1785, 0.5829], ["C", 0.8347, 0.5096, 0.5831], ["C", 0.008, 0.8414, 0.5837], ["C", 0.9976, 0.3369, 0.5813], ["Si", 0.167, 0.6678, 0.5413], ["Si", 0.3324, 0.0013, 0.5409], ["Si", 0.166, 0.1678, 0.5406], ["Si", 0.3329, 0.5009, 0.5408], ["Si", 0.4988, 0.834, 0.5419], ["Si", 0.4995, 0.3331, 0.541], ["Si", 0.668, 0.6677, 0.5416], ["Si", 0.8331, 0.0007, 0.5406], ["Si", 0.6676, 0.1693, 0.5414], ["Si", 0.8334, 0.5019, 0.5415], ["Si", 0.0017, 0.8342, 0.5418], ["Si", 0.9993, 0.3334, 0.5408], ["C", 0.1667, 0.5, 0.5275], ["C", 0.3333, 0.8333, 0.5275], ["C", 0.1667, 1.0, 0.5275], ["C", 0.3333, 0.3333, 0.5275], ["C", 0.5, 0.6667, 0.5275], ["C", 0.5, 0.1667, 0.5275], ["C", 0.6667, 0.5, 0.5275], ["C", 0.8333, 0.8333, 0.5275], ["C", 0.6667, 1.0, 0.5275], ["C", 0.8333, 0.3333, 0.5275], ["C", 0.0, 0.6667, 0.5275], ["C", 0.0, 0.1667, 0.5275], ["Si", 0.1667, 0.5, 0.4864], ["Si", 0.3333, 0.8333, 0.4864], ["Si", 0.1667, 1.0, 0.4864], ["Si", 0.3333, 0.3333, 0.4864], ["Si", 0.5, 0.6667, 0.4864], ["Si", 0.5, 0.1667, 0.4864], ["Si", 0.6667, 0.5, 0.4864], ["Si", 0.8333, 0.8333, 0.4864], ["Si", 0.6667, 1.0, 0.4864], ["Si", 0.8333, 0.3333, 0.4864], ["Si", 0.0, 0.6667, 0.4864], ["Si", 0.0, 0.1667, 0.4864], ["C", 0.1667, 0.6667, 0.4726], ["C", 0.3333, 0.0, 0.4726], ["C", 0.1667, 0.1667, 0.4726], ["C", 0.3333, 0.5, 0.4726], ["C", 0.5, 0.8333, 0.4726], ["C", 0.5, 0.3333, 0.4726], ["C", 0.6667, 0.6667, 0.4726], ["C", 0.8333, 0.0, 0.4726], ["C", 0.6667, 0.1667, 0.4726], ["C", 0.8333, 0.5, 0.4726], ["C", 0.0, 0.8333, 0.4726], ["C", 0.0, 0.3333, 0.4726], ["Si", 0.1667, 0.6667, 0.4316], ["Si", 0.3333, 0.0, 0.4316], ["Si", 0.1667, 0.1667, 0.4316], ["Si", 0.3333, 0.5, 0.4316], ["Si", 0.5, 0.8333, 0.4316], ["Si", 0.5, 0.3333, 0.4316], ["Si", 0.6667, 0.6667, 0.4316], ["Si", 0.8333, 0.0, 0.4316], ["Si", 0.6667, 0.1667, 0.4316], ["Si", 0.8333, 0.5, 0.4316], ["Si", 0.0, 0.8333, 0.4316], ["Si", 0.0, 0.3333, 0.4316], ["C", 1.0, 0.5, 0.418], ["C", 0.1667, 0.8333, 0.418], ["C", 0.0, 0.0, 0.418], ["C", 0.1667, 0.3333, 0.418], ["C", 0.3333, 0.6667, 0.418], ["C", 0.3333, 0.1667, 0.418], ["C", 0.5, 0.5, 0.418], ["C", 0.6667, 0.8333, 0.418], ["C", 0.5, 1.0, 0.418], ["C", 0.6667, 0.3333, 0.418], ["C", 0.8333, 0.6667, 0.418], ["C", 0.8333, 0.1667, 0.418], ["Si", 1.0, 0.5, 0.3769], ["Si", 0.1667, 0.8333, 0.3769], ["Si", 0.0, 0.0, 0.3769], ["Si", 0.1667, 0.3333, 0.3769], ["Si", 0.3333, 0.6667, 0.3769], ["Si", 0.3333, 0.1667, 0.3769], ["Si", 0.5, 0.5, 0.3769], ["Si", 0.6667, 0.8333, 0.3769], ["Si", 0.5, 1.0, 0.3769], ["Si", 0.6667, 0.3333, 0.3769], ["Si", 0.8333, 0.6667, 0.3769], ["Si", 0.8333, 0.1667, 0.3769], ["C", 0.1667, 0.6667, 0.3632], ["C", 0.3333, 0.0, 0.3632], ["C", 0.1667, 0.1667, 0.3632], ["C", 0.3333, 0.5, 0.3632], ["C", 0.5, 0.8333, 0.3632], ["C", 0.5, 0.3333, 0.3632], ["C", 0.6667, 0.6667, 0.3632], ["C", 0.8333, 0.0, 0.3632], ["C", 0.6667, 0.1667, 0.3632], ["C", 0.8333, 0.5, 0.3632], ["C", 0.0, 0.8333, 0.3632], ["C", 0.0, 0.3333, 0.3632], ["H", 0.1667, 0.6667, 0.3399], ["H", 0.3333, 0.0, 0.3399], ["H", 0.1667, 0.1667, 0.3399], ["H", 0.3333, 0.5, 0.3399], ["H", 0.5, 0.8333, 0.3399], ["H", 0.5, 0.3333, 0.3399], ["H", 0.6667, 0.6667, 0.3399], ["H", 0.8333, 0.0, 0.3399], ["H", 0.6667, 0.1667, 0.3399], ["H", 0.8333, 0.5, 0.3399], ["H", 0.0, 0.8333, 0.3399], ["H", 0.0, 0.3333, 0.3399], ["Si", 0.0022, 0.5002, 0.0011], ["Si", 0.1655, 0.8323, 0.0019], ["Si", 0.9975, 0.0024, 0.9981], ["Si", 0.1729, 0.3346, 0.9993], ["Si", 0.3324, 0.6645, 0.002], ["Si", 0.3352, 0.1689, 0.9995], ["Si", 0.502, 0.4988, 0.0015], ["Si", 0.6665, 0.8264, 0.9997], ["Si", 0.4953, 0.993, 0.9988], ["Si", 0.6689, 0.3339, 0.9995], ["Si", 0.8342, 0.663, 0.0015], ["Si", 0.8353, 0.1651, 0.9985], ["C", 0.1663, 0.6658, 0.0153], ["C", 0.3342, 0.0016, 0.0135], ["C", 0.1661, 0.1651, 0.0129], ["C", 0.3347, 0.4994, 0.0144], ["C", 0.5022, 0.8317, 0.0137], ["C", 0.5021, 0.3319, 0.014], ["C", 0.668, 0.6641, 0.0143], ["C", 0.8314, 0.9977, 0.0129], ["C", 0.6658, 0.1632, 0.0112], ["C", 0.8345, 0.4973, 0.0149], ["C", 0.999, 0.8358, 0.0127], ["C", 0.0029, 0.3317, 0.0124], ["Si", 0.1663, 0.6663, 0.0555], ["Si", 0.3339, 0.0009, 0.0546], ["Si", 0.1662, 0.166, 0.0543], ["Si", 0.3332, 0.4996, 0.0551], ["Si", 0.5009, 0.8335, 0.0548], ["Si", 0.5005, 0.3329, 0.0548], ["Si", 0.6667, 0.6662, 0.0551], ["Si", 0.833, 0.9997, 0.0543], ["Si", 0.6663, 0.1658, 0.0538], ["Si", 0.8333, 0.4993, 0.0552], ["Si", 0.9999, 0.8345, 0.0545], ["Si", 0.0006, 0.3328, 0.0543], ["C", 0.1667, 0.5, 0.0683], ["C", 0.3333, 0.8333, 0.0683], ["C", 0.1667, 1.0, 0.0683], ["C", 0.3333, 0.3333, 0.0683], ["C", 0.5, 0.6667, 0.0683], ["C", 0.5, 0.1667, 0.0683], ["C", 0.6667, 0.5, 0.0683], ["C", 0.8333, 0.8333, 0.0683], ["C", 0.6667, 1.0, 0.0683], ["C", 0.8333, 0.3333, 0.0683], ["C", 0.0, 0.6667, 0.0683], ["C", 0.0, 0.1667, 0.0683], ["Si", 0.1667, 0.5, 0.1095], ["Si", 0.3333, 0.8333, 0.1095], ["Si", 0.1667, 1.0, 0.1095], ["Si", 0.3333, 0.3333, 0.1095], ["Si", 0.5, 0.6667, 0.1095], ["Si", 0.5, 0.1667, 0.1095], ["Si", 0.6667, 0.5, 0.1095], ["Si", 0.8333, 0.8333, 0.1095], ["Si", 0.6667, 1.0, 0.1095], ["Si", 0.8333, 0.3333, 0.1095], ["Si", 0.0, 0.6667, 0.1095], ["Si", 0.0, 0.1667, 0.1095], ["C", 0.1667, 0.6667, 0.1232], ["C", 0.3333, 0.0, 0.1232], ["C", 0.1667, 0.1667, 0.1232], ["C", 0.3333, 0.5, 0.1232], ["C", 0.5, 0.8333, 0.1232], ["C", 0.5, 0.3333, 0.1232], ["C", 0.6667, 0.6667, 0.1232], ["C", 0.8333, 0.0, 0.1232], ["C", 0.6667, 0.1667, 0.1232], ["C", 0.8333, 0.5, 0.1232], ["C", 0.0, 0.8333, 0.1232], ["C", 0.0, 0.3333, 0.1232], ["Si", 0.1667, 0.6667, 0.1642], ["Si", 0.3333, 0.0, 0.1642], ["Si", 0.1667, 0.1667, 0.1642], ["Si", 0.3333, 0.5, 0.1642], ["Si", 0.5, 0.8333, 0.1642], ["Si", 0.5, 0.3333, 0.1642], ["Si", 0.6667, 0.6667, 0.1642], ["Si", 0.8333, 0.0, 0.1642], ["Si", 0.6667, 0.1667, 0.1642], ["Si", 0.8333, 0.5, 0.1642], ["Si", 0.0, 0.8333, 0.1642], ["Si", 0.0, 0.3333, 0.1642], ["C", 1.0, 0.5, 0.1778], ["C", 0.1667, 0.8333, 0.1778], ["C", 0.0, 0.0, 0.1778], ["C", 0.1667, 0.3333, 0.1778], ["C", 0.3333, 0.6667, 0.1778], ["C", 0.3333, 0.1667, 0.1778], ["C", 0.5, 0.5, 0.1778], ["C", 0.6667, 0.8333, 0.1778], ["C", 0.5, 1.0, 0.1778], ["C", 0.6667, 0.3333, 0.1778], ["C", 0.8333, 0.6667, 0.1778], ["C", 0.8333, 0.1667, 0.1778], ["Si", 1.0, 0.5, 0.219], ["Si", 0.1667, 0.8333, 0.219], ["Si", 0.0, 0.0, 0.219], ["Si", 0.1667, 0.3333, 0.219], ["Si", 0.3333, 0.6667, 0.219], ["Si", 0.3333, 0.1667, 0.219], ["Si", 0.5, 0.5, 0.219], ["Si", 0.6667, 0.8333, 0.219], ["Si", 0.5, 1.0, 0.219], ["Si", 0.6667, 0.3333, 0.219], ["Si", 0.8333, 0.6667, 0.219], ["Si", 0.8333, 0.1667, 0.219], ["C", 0.1667, 0.6667, 0.2327], ["C", 0.3333, 0.0, 0.2327], ["C", 0.1667, 0.1667, 0.2327], ["C", 0.3333, 0.5, 0.2327], ["C", 0.5, 0.8333, 0.2327], ["C", 0.5, 0.3333, 0.2327], ["C", 0.6667, 0.6667, 0.2327], ["C", 0.8333, 0.0, 0.2327], ["C", 0.6667, 0.1667, 0.2327], ["C", 0.8333, 0.5, 0.2327], ["C", 0.0, 0.8333, 0.2327], ["C", 0.0, 0.3333, 0.2327], ["H", 0.1667, 0.6667, 0.256], ["H", 0.3333, 0.0, 0.256], ["H", 0.1667, 0.1667, 0.256], ["H", 0.3333, 0.5, 0.256], ["H", 0.5, 0.8333, 0.256], ["H", 0.5, 0.3333, 0.256], ["H", 0.6667, 0.6667, 0.256], ["H", 0.8333, 0.0, 0.256], ["H", 0.6667, 0.1667, 0.256], ["H", 0.8333, 0.5, 0.256], ["H", 0.0, 0.8333, 0.256], ["H", 0.0, 0.3333, 0.256], ["O", 0.8228, 0.1687, 0.8796], ["O", 0.9501, 0.5162, 0.7255], ["O", 0.0322, 0.402, 0.7776], ["Ti", 0.5678, 0.306, 0.7337], ["Si", 0.1249, 0.8891, 0.8576], ["Ti", 0.2091, 0.5192, 0.8585], ["O", 0.1471, 0.1464, 0.7444], ["O", 0.6969, 0.4521, 0.7122], ["Si", 0.7001, 0.7034, 0.7655], ["O", 0.0122, 0.5003, 0.63], ["O", 0.3126, 0.7033, 0.8691], ["O", 0.6917, 0.9752, 0.8064], ["Si", 0.6, 0.8648, 0.7312], ["Si", 0.6963, 0.2778, 0.7885], ["O", 0.3679, 0.4899, 0.8615], ["O", 0.3235, 0.6748, 0.9668], ["O", 0.4801, 0.9601, 0.676], ["Si", 0.1026, 0.8161, 0.79], ["O", 0.1418, 0.8564, 0.8239], ["O", 0.3426, 0.1976, 0.9639], ["O", 0.6722, 0.5649, 0.878], ["O", 0.0732, 0.2444, 0.8546], ["O", 0.4701, 0.3165, 0.6723], ["O", 0.6685, 0.8032, 0.9645], ["Si", 0.3058, 0.1897, 0.6658], ["O", 0.5429, 0.1385, 0.7194], ["O", 0.9963, 0.5024, 0.9654], ["Si", 0.3514, 0.346, 0.9505], ["Si", 0.9946, 0.4924, 0.8013], ["Si", 0.8491, 0.5907, 0.7217], ["O", 0.6638, 0.3838, 0.6316], ["O", 0.9891, 0.0146, 0.6299], ["O", 0.2395, 0.8519, 0.7689], ["O", 0.5076, 0.911, 0.7526], ["O", 0.2038, 0.3404, 0.9639], ["O", 0.8496, 0.1637, 0.9627], ["Si", 0.6949, 0.7935, 0.93], ["Si", 0.3654, 0.9667, 0.6532], ["Si", 0.1471, 0.4889, 0.6445], ["O", 0.8247, 0.3846, 0.8105], ["O", 0.8171, 0.76, 0.9174], ["O", 0.9834, 0.0158, 0.962], ["Si", 0.9947, 0.2547, 0.8852], ["O", 0.7639, 0.235, 0.6844], ["Si", 0.0787, 0.1159, 0.8363], ["O", 0.3845, 0.3735, 0.9164], ["O", 0.1062, 0.5254, 0.8277], ["O", 0.1638, 0.1668, 0.8052], ["O", 0.8362, 0.6494, 0.9662], ["O", 0.5462, 0.6881, 0.9128], ["O", 0.7262, 0.7454, 0.8004], ["O", 0.6244, 0.357, 0.7714], ["O", 0.1039, 0.4603, 0.6782], ["Ti", 0.8352, 0.9969, 0.6498], ["O", 0.6657, 0.5893, 0.67], ["O", 0.8128, 0.6621, 0.7497], ["O", 0.4122, 0.8467, 0.8065], ["Si", 0.0733, 0.0828, 0.7755], ["O", 0.1431, 0.0492, 0.8592], ["O", 0.2042, 0.2225, 0.6877], ["O", 0.5609, 0.017, 0.8508], ["O", 0.4846, 0.489, 0.6295], ["O", 0.8426, 0.874, 0.6768], ["Ti", 0.8467, 0.5061, 0.9474], ["O", 0.6842, 0.9905, 0.7075], ["Si", 0.3966, 0.5829, 0.7433], ["O", 0.0787, 0.4294, 0.888], ["Ti", 0.6639, 0.9849, 0.8776], ["Si", 0.3664, 0.8117, 0.7726], ["O", 0.8325, 0.1555, 0.6314], ["O", 0.8688, 0.5484, 0.9091], ["O", 0.2981, 0.1825, 0.6303], ["O", 0.9678, 0.7637, 0.8704], ["Si", 0.6158, 0.0873, 0.6952], ["Ti", 0.9403, 0.3747, 0.7011], ["O", 0.022, 0.1894, 0.9153], ["O", 0.4014, 0.2938, 0.7288], ["O", 0.6811, 0.8551, 0.6308], ["O", 0.2588, 0.7667, 0.9206], ["Si", 0.9119, 0.0877, 0.9405], ["O", 0.1564, 0.3522, 0.6304], ["O", 0.3185, 0.6445, 0.7652], ["O", 0.6837, 0.8477, 0.8551], ["O", 0.7698, 0.9669, 0.921], ["O", 0.1768, 0.8252, 0.9668], ["O", 0.227, 0.85, 0.6327], ["O", 0.4603, 0.9571, 0.9637], ["O", 0.7662, 0.2202, 0.7637], ["Si", 0.31, 0.8094, 0.9532], ["O", 0.972, 0.2668, 0.7266], ["O", 0.5647, 0.137, 0.8033], ["O", 0.4894, 0.486, 0.9661], ["O", 0.2976, 0.6323, 0.6327], ["O", 0.8699, 0.7049, 0.6338], ["Si", 0.246, 0.2732, 0.722], ["O", 0.6862, 0.3499, 0.9639], ["Ti", 0.4919, 0.5247, 0.8905], ["Si", 0.7517, 0.8791, 0.822], ["Si", 0.83, 0.7217, 0.6678], ["O", 0.4801, 0.7064, 0.7183], ["O", 0.2627, 0.9137, 0.8762], ["Si", 0.5769, 0.4452, 0.6512], ["O", 0.5296, 0.5769, 0.7605], ["O", 0.9398, 0.1155, 0.7747], ["O", 0.0035, 0.6403, 0.7892], ["O", 0.9197, 0.6947, 0.6933], ["O", 0.4905, 0.0579, 0.6289], ["O", 0.9223, 0.9824, 0.8276], ["O", 0.2705, 0.4329, 0.7298], ["Si", 0.3417, 0.8345, 0.8905], ["Si", 0.556, 0.9932, 0.8164], ["O", 0.7211, 0.8466, 0.7486], ["Si", 0.8343, 0.662, 0.8921], ["Si", 0.93, 0.2499, 0.7611], ["O", 0.5083, 0.9298, 0.9013], ["O", 0.2893, 0.0348, 0.6735], ["O", 0.0355, 0.9143, 0.7774]]}, "structure_after_r2scan": {"lattice_angstrom": [[9.228, 5.328, 0.0], [-9.228, 5.328, 0.0], [0.0, 0.0, 45.992]], "sites_fractional": [["Si", 0.9987, 0.5008, 0.5948], ["Si", 0.1781, 0.8377, 0.5971], ["Si", 0.9997, 0.0041, 0.5942], ["Si", 0.164, 0.3355, 0.5945], ["Si", 0.3272, 0.6624, 0.5972], ["Si", 0.3265, 0.17, 0.5951], ["Si", 0.4966, 0.501, 0.5943], ["Si", 0.6673, 0.8373, 0.5953], ["Si", 0.5006, 0.0129, 0.5951], ["Si", 0.6651, 0.3435, 0.597], ["Si", 0.8414, 0.6758, 0.5983], ["Si", 0.8341, 0.1678, 0.596], ["C", 0.1665, 0.6685, 0.5822], ["C", 0.3324, 0.0057, 0.5814], ["C", 0.1637, 0.1703, 0.5811], ["C", 0.3324, 0.5025, 0.5814], ["C", 0.4964, 0.8364, 0.5847], ["C", 0.4969, 0.3339, 0.5818], ["C", 0.6693, 0.6696, 0.5833], ["C", 0.8318, 0.0012, 0.5807], ["C", 0.67, 0.176, 0.5832], ["C", 0.8341, 0.5062, 0.5833], ["C", 0.0072, 0.8381, 0.5837], ["C", 0.9977, 0.3344, 0.5812], ["Si", 0.1668, 0.6671, 0.5413], ["Si", 0.3325, 0.0008, 0.5409], ["Si", 0.166, 0.1674, 0.5406], ["Si", 0.3329, 0.5005, 0.5408], ["Si", 0.4987, 0.8332, 0.5419], ["Si", 0.4993, 0.3326, 0.541], ["Si", 0.668, 0.6672, 0.5416], ["Si", 0.8331, 0.0003, 0.5406], ["Si", 0.6677, 0.169, 0.5416], ["Si", 0.8333, 0.5012, 0.5416], ["Si", 0.0016, 0.8336, 0.5417], ["Si", 0.9992, 0.3329, 0.5408], ["C", 0.1667, 0.5, 0.5275], ["C", 0.3333, 0.8333, 0.5275], ["C", 0.1667, 1.0, 0.5275], ["C", 0.3333, 0.3333, 0.5275], ["C", 0.5, 0.6667, 0.5275], ["C", 0.5, 0.1667, 0.5275], ["C", 0.6667, 0.5, 0.5275], ["C", 0.8333, 0.8333, 0.5275], ["C", 0.6667, 1.0, 0.5275], ["C", 0.8333, 0.3333, 0.5275], ["C", 0.0, 0.6667, 0.5275], ["C", 0.0, 0.1667, 0.5275], ["Si", 0.1667, 0.5, 0.4864], ["Si", 0.3333, 0.8333, 0.4864], ["Si", 0.1667, 1.0, 0.4864], ["Si", 0.3333, 0.3333, 0.4864], ["Si", 0.5, 0.6667, 0.4864], ["Si", 0.5, 0.1667, 0.4864], ["Si", 0.6667, 0.5, 0.4864], ["Si", 0.8333, 0.8333, 0.4864], ["Si", 0.6667, 1.0, 0.4864], ["Si", 0.8333, 0.3333, 0.4864], ["Si", 0.0, 0.6667, 0.4864], ["Si", 0.0, 0.1667, 0.4864], ["C", 0.1667, 0.6667, 0.4726], ["C", 0.3333, 0.0, 0.4726], ["C", 0.1667, 0.1667, 0.4726], ["C", 0.3333, 0.5, 0.4726], ["C", 0.5, 0.8333, 0.4726], ["C", 0.5, 0.3333, 0.4726], ["C", 0.6667, 0.6667, 0.4726], ["C", 0.8333, 0.0, 0.4726], ["C", 0.6667, 0.1667, 0.4726], ["C", 0.8333, 0.5, 0.4726], ["C", 0.0, 0.8333, 0.4726], ["C", 0.0, 0.3333, 0.4726], ["Si", 0.1667, 0.6667, 0.4316], ["Si", 0.3333, 0.0, 0.4316], ["Si", 0.1667, 0.1667, 0.4316], ["Si", 0.3333, 0.5, 0.4316], ["Si", 0.5, 0.8333, 0.4316], ["Si", 0.5, 0.3333, 0.4316], ["Si", 0.6667, 0.6667, 0.4316], ["Si", 0.8333, 0.0, 0.4316], ["Si", 0.6667, 0.1667, 0.4316], ["Si", 0.8333, 0.5, 0.4316], ["Si", 0.0, 0.8333, 0.4316], ["Si", 0.0, 0.3333, 0.4316], ["C", 1.0, 0.5, 0.418], ["C", 0.1667, 0.8333, 0.418], ["C", 0.0, 0.0, 0.418], ["C", 0.1667, 0.3333, 0.418], ["C", 0.3333, 0.6667, 0.418], ["C", 0.3333, 0.1667, 0.418], ["C", 0.5, 0.5, 0.418], ["C", 0.6667, 0.8333, 0.418], ["C", 0.5, 1.0, 0.418], ["C", 0.6667, 0.3333, 0.418], ["C", 0.8333, 0.6667, 0.418], ["C", 0.8333, 0.1667, 0.418], ["Si", 1.0, 0.5, 0.3769], ["Si", 0.1667, 0.8333, 0.3769], ["Si", 0.0, 0.0, 0.3769], ["Si", 0.1667, 0.3333, 0.3769], ["Si", 0.3333, 0.6667, 0.3769], ["Si", 0.3333, 0.1667, 0.3769], ["Si", 0.5, 0.5, 0.3769], ["Si", 0.6667, 0.8333, 0.3769], ["Si", 0.5, 1.0, 0.3769], ["Si", 0.6667, 0.3333, 0.3769], ["Si", 0.8333, 0.6667, 0.3769], ["Si", 0.8333, 0.1667, 0.3769], ["C", 0.1667, 0.6667, 0.3632], ["C", 0.3333, 0.0, 0.3632], ["C", 0.1667, 0.1667, 0.3632], ["C", 0.3333, 0.5, 0.3632], ["C", 0.5, 0.8333, 0.3632], ["C", 0.5, 0.3333, 0.3632], ["C", 0.6667, 0.6667, 0.3632], ["C", 0.8333, 0.0, 0.3632], ["C", 0.6667, 0.1667, 0.3632], ["C", 0.8333, 0.5, 0.3632], ["C", 0.0, 0.8333, 0.3632], ["C", 0.0, 0.3333, 0.3632], ["H", 0.1667, 0.6667, 0.3399], ["H", 0.3333, 0.0, 0.3399], ["H", 0.1667, 0.1667, 0.3399], ["H", 0.3333, 0.5, 0.3399], ["H", 0.5, 0.8333, 0.3399], ["H", 0.5, 0.3333, 0.3399], ["H", 0.6667, 0.6667, 0.3399], ["H", 0.8333, 0.0, 0.3399], ["H", 0.6667, 0.1667, 0.3399], ["H", 0.8333, 0.5, 0.3399], ["H", 0.0, 0.8333, 0.3399], ["H", 0.0, 0.3333, 0.3399], ["Si", 0.0021, 0.4981, 0.0012], ["Si", 0.1651, 0.8306, 0.0019], ["Si", 0.997, 0.9995, 0.9984], ["Si", 0.1722, 0.3326, 0.9993], ["Si", 0.332, 0.6632, 0.0018], ["Si", 0.3343, 0.1665, 0.9998], ["Si", 0.501, 0.4967, 0.0014], ["Si", 0.6655, 0.8237, 0.9997], ["Si", 0.4946, 0.9914, 0.9988], ["Si", 0.6673, 0.331, 0.9998], ["Si", 0.8337, 0.6613, 0.0015], ["Si", 0.835, 0.1625, 0.9982], ["C", 0.1659, 0.6642, 0.0153], ["C", 0.3337, 0.9999, 0.0136], ["C", 0.1652, 0.163, 0.013], ["C", 0.3342, 0.4983, 0.0143], ["C", 0.502, 0.8302, 0.0136], ["C", 0.5013, 0.3302, 0.0142], ["C", 0.6673, 0.6619, 0.0143], ["C", 0.8305, 0.9954, 0.0128], ["C", 0.6656, 0.1611, 0.0111], ["C", 0.834, 0.4955, 0.0149], ["C", 0.9988, 0.8337, 0.0128], ["C", 0.0021, 0.3295, 0.0124], ["Si", 0.1662, 0.6659, 0.0554], ["Si", 0.3338, 0.0007, 0.0546], ["Si", 0.166, 0.1656, 0.0543], ["Si", 0.3331, 0.4996, 0.055], ["Si", 0.5009, 0.8332, 0.0546], ["Si", 0.5004, 0.3326, 0.0549], ["Si", 0.6665, 0.6656, 0.0551], ["Si", 0.8326, 0.9992, 0.0542], ["Si", 0.6662, 0.1651, 0.0538], ["Si", 0.8332, 0.499, 0.0552], ["Si", 0.9998, 0.8341, 0.0545], ["Si", 0.0006, 0.3323, 0.0542], ["C", 0.1667, 0.5, 0.0683], ["C", 0.3333, 0.8333, 0.0683], ["C", 0.1667, 1.0, 0.0683], ["C", 0.3333, 0.3333, 0.0683], ["C", 0.5, 0.6667, 0.0683], ["C", 0.5, 0.1667, 0.0683], ["C", 0.6667, 0.5, 0.0683], ["C", 0.8333, 0.8333, 0.0683], ["C", 0.6667, 1.0, 0.0683], ["C", 0.8333, 0.3333, 0.0683], ["C", 0.0, 0.6667, 0.0683], ["C", 0.0, 0.1667, 0.0683], ["Si", 0.1667, 0.5, 0.1095], ["Si", 0.3333, 0.8333, 0.1095], ["Si", 0.1667, 1.0, 0.1095], ["Si", 0.3333, 0.3333, 0.1095], ["Si", 0.5, 0.6667, 0.1095], ["Si", 0.5, 0.1667, 0.1095], ["Si", 0.6667, 0.5, 0.1095], ["Si", 0.8333, 0.8333, 0.1095], ["Si", 0.6667, 1.0, 0.1095], ["Si", 0.8333, 0.3333, 0.1095], ["Si", 0.0, 0.6667, 0.1095], ["Si", 0.0, 0.1667, 0.1095], ["C", 0.1667, 0.6667, 0.1232], ["C", 0.3333, 0.0, 0.1232], ["C", 0.1667, 0.1667, 0.1232], ["C", 0.3333, 0.5, 0.1232], ["C", 0.5, 0.8333, 0.1232], ["C", 0.5, 0.3333, 0.1232], ["C", 0.6667, 0.6667, 0.1232], ["C", 0.8333, 0.0, 0.1232], ["C", 0.6667, 0.1667, 0.1232], ["C", 0.8333, 0.5, 0.1232], ["C", 0.0, 0.8333, 0.1232], ["C", 0.0, 0.3333, 0.1232], ["Si", 0.1667, 0.6667, 0.1642], ["Si", 0.3333, 0.0, 0.1642], ["Si", 0.1667, 0.1667, 0.1642], ["Si", 0.3333, 0.5, 0.1642], ["Si", 0.5, 0.8333, 0.1642], ["Si", 0.5, 0.3333, 0.1642], ["Si", 0.6667, 0.6667, 0.1642], ["Si", 0.8333, 0.0, 0.1642], ["Si", 0.6667, 0.1667, 0.1642], ["Si", 0.8333, 0.5, 0.1642], ["Si", 0.0, 0.8333, 0.1642], ["Si", 0.0, 0.3333, 0.1642], ["C", 1.0, 0.5, 0.1778], ["C", 0.1667, 0.8333, 0.1778], ["C", 0.0, 0.0, 0.1778], ["C", 0.1667, 0.3333, 0.1778], ["C", 0.3333, 0.6667, 0.1778], ["C", 0.3333, 0.1667, 0.1778], ["C", 0.5, 0.5, 0.1778], ["C", 0.6667, 0.8333, 0.1778], ["C", 0.5, 1.0, 0.1778], ["C", 0.6667, 0.3333, 0.1778], ["C", 0.8333, 0.6667, 0.1778], ["C", 0.8333, 0.1667, 0.1778], ["Si", 1.0, 0.5, 0.219], ["Si", 0.1667, 0.8333, 0.219], ["Si", 0.0, 0.0, 0.219], ["Si", 0.1667, 0.3333, 0.219], ["Si", 0.3333, 0.6667, 0.219], ["Si", 0.3333, 0.1667, 0.219], ["Si", 0.5, 0.5, 0.219], ["Si", 0.6667, 0.8333, 0.219], ["Si", 0.5, 1.0, 0.219], ["Si", 0.6667, 0.3333, 0.219], ["Si", 0.8333, 0.6667, 0.219], ["Si", 0.8333, 0.1667, 0.219], ["C", 0.1667, 0.6667, 0.2327], ["C", 0.3333, 0.0, 0.2327], ["C", 0.1667, 0.1667, 0.2327], ["C", 0.3333, 0.5, 0.2327], ["C", 0.5, 0.8333, 0.2327], ["C", 0.5, 0.3333, 0.2327], ["C", 0.6667, 0.6667, 0.2327], ["C", 0.8333, 0.0, 0.2327], ["C", 0.6667, 0.1667, 0.2327], ["C", 0.8333, 0.5, 0.2327], ["C", 0.0, 0.8333, 0.2327], ["C", 0.0, 0.3333, 0.2327], ["H", 0.1667, 0.6667, 0.256], ["H", 0.3333, 0.0, 0.256], ["H", 0.1667, 0.1667, 0.256], ["H", 0.3333, 0.5, 0.256], ["H", 0.5, 0.8333, 0.256], ["H", 0.5, 0.3333, 0.256], ["H", 0.6667, 0.6667, 0.256], ["H", 0.8333, 0.0, 0.256], ["H", 0.6667, 0.1667, 0.256], ["H", 0.8333, 0.5, 0.256], ["H", 0.0, 0.8333, 0.256], ["H", 0.0, 0.3333, 0.256], ["O", 0.8194, 0.1465, 0.8777], ["O", 0.9349, 0.4818, 0.7241], ["O", 0.0237, 0.3671, 0.7769], ["Ti", 0.5602, 0.2739, 0.7329], ["Si", 0.1185, 0.8621, 0.8568], ["Ti", 0.209, 0.5011, 0.8577], ["O", 0.1351, 0.105, 0.7433], ["O", 0.6843, 0.4209, 0.7103], ["Si", 0.6883, 0.6655, 0.7665], ["O", 0.0109, 0.4938, 0.6302], ["O", 0.3122, 0.6817, 0.8707], ["O", 0.6777, 0.9338, 0.8056], ["Si", 0.5855, 0.8253, 0.7322], ["Si", 0.6887, 0.2417, 0.7874], ["O", 0.3641, 0.4686, 0.8604], ["O", 0.3228, 0.6744, 0.9666], ["O", 0.4725, 0.9297, 0.675], ["Si", 0.0878, 0.7776, 0.7896], ["O", 0.1257, 0.8188, 0.8235], ["O", 0.3411, 0.1929, 0.9642], ["O", 0.667, 0.5475, 0.8782], ["O", 0.0677, 0.2157, 0.8535], ["O", 0.4604, 0.3154, 0.6723], ["O", 0.666, 0.7956, 0.9645], ["Si", 0.3039, 0.1777, 0.6653], ["O", 0.537, 0.1063, 0.719], ["O", 0.9964, 0.4986, 0.9655], ["Si", 0.3497, 0.3404, 0.9508], ["Si", 0.9859, 0.4568, 0.8007], ["Si", 0.8355, 0.5592, 0.7206], ["O", 0.6591, 0.3785, 0.6321], ["O", 0.991, 0.0092, 0.6297], ["O", 0.2257, 0.8124, 0.769], ["O", 0.4923, 0.8721, 0.7532], ["O", 0.2029, 0.337, 0.9638], ["O", 0.8492, 0.1575, 0.9622], ["Si", 0.6916, 0.781, 0.9302], ["Si", 0.3658, 0.9536, 0.6528], ["Si", 0.1455, 0.4816, 0.6444], ["O", 0.8169, 0.3447, 0.81], ["O", 0.813, 0.7471, 0.917], ["O", 0.982, 0.0086, 0.9622], ["Si", 0.9911, 0.2322, 0.8837], ["O", 0.7581, 0.1948, 0.6842], ["Si", 0.0713, 0.0871, 0.835], ["O", 0.3809, 0.3629, 0.9164], ["O", 0.1029, 0.4988, 0.8263], ["O", 0.1542, 0.1343, 0.8037], ["O", 0.8353, 0.6463, 0.9662], ["O", 0.5438, 0.6749, 0.9127], ["O", 0.7199, 0.7099, 0.8013], ["O", 0.6201, 0.3248, 0.7705], ["O", 0.0992, 0.4438, 0.678], ["Ti", 0.8387, 0.9913, 0.6497], ["O", 0.6626, 0.5839, 0.6707], ["O", 0.7984, 0.6238, 0.7497], ["O", 0.3987, 0.811, 0.8072], ["Si", 0.0616, 0.0457, 0.7745], ["O", 0.1381, 0.0224, 0.8577], ["O", 0.193, 0.1956, 0.6875], ["O", 0.556, 0.9878, 0.8499], ["O", 0.4845, 0.4886, 0.6293], ["O", 0.8507, 0.8683, 0.6765], ["Ti", 0.8439, 0.4993, 0.9485], ["O", 0.668, 0.9498, 0.7084], ["Si", 0.3848, 0.5439, 0.7451], ["O", 0.0746, 0.4072, 0.8859], ["Ti", 0.6614, 0.9625, 0.8773], ["Si", 0.3524, 0.7729, 0.7733], ["O", 0.8368, 0.1499, 0.6312], ["O", 0.8611, 0.5302, 0.9097], ["O", 0.2959, 0.1706, 0.6301], ["O", 0.9635, 0.7418, 0.8709], ["Si", 0.607, 0.0504, 0.6952], ["Ti", 0.9331, 0.3441, 0.7], ["O", 0.018, 0.1735, 0.9146], ["O", 0.3902, 0.2551, 0.7285], ["O", 0.6848, 0.8506, 0.6309], ["O", 0.2558, 0.764, 0.9207], ["Si", 0.9092, 0.0774, 0.9406], ["O", 0.1568, 0.3469, 0.6301], ["O", 0.3064, 0.6057, 0.7668], ["O", 0.6804, 0.8217, 0.8556], ["O", 0.7678, 0.9544, 0.9211], ["O", 0.176, 0.824, 0.9667], ["O", 0.2253, 0.8442, 0.6323], ["O", 0.4588, 0.9564, 0.9636], ["O", 0.7583, 0.1852, 0.7625], ["Si", 0.3091, 0.8088, 0.9531], ["O", 0.9665, 0.2365, 0.7254], ["O", 0.5556, 0.0997, 0.8015], ["O", 0.488, 0.4815, 0.966], ["O", 0.2948, 0.6267, 0.6328], ["O", 0.8674, 0.695, 0.634], ["Si", 0.2351, 0.2367, 0.7219], ["O", 0.6828, 0.344, 0.9642], ["Ti", 0.4879, 0.5108, 0.8902], ["Si", 0.7438, 0.8457, 0.8222], ["Si", 0.829, 0.7118, 0.6681], ["O", 0.4666, 0.6656, 0.7197], ["O", 0.2626, 0.8923, 0.8736], ["Si", 0.5722, 0.4415, 0.6513], ["O", 0.5173, 0.5384, 0.7624], ["O", 0.9297, 0.0805, 0.7732], ["O", 0.9882, 0.6019, 0.7886], ["O", 0.9102, 0.6728, 0.6938], ["O", 0.4925, 0.0495, 0.6293], ["O", 0.9145, 0.9537, 0.8265], ["O", 0.2591, 0.3938, 0.7318], ["Si", 0.3404, 0.8183, 0.8904], ["Si", 0.5459, 0.9576, 0.8158], ["O", 0.7068, 0.8076, 0.7496], ["Si", 0.8284, 0.6442, 0.8926], ["Si", 0.9224, 0.2164, 0.7598], ["O", 0.507, 0.9144, 0.9011], ["O", 0.3016, 0.03, 0.6739], ["O", 0.0229, 0.8772, 0.7769]]}, "definitions": "The barrier for holes is the channel's valence edge less the insulator's, and that for electrons is the insulator's conduction edge less the channel's. By our own rule, the glass's valence edge passes over one filled level for every 20 anions, which in oxides usually puts it 0.2 to 0.7 eV under the highest, and with nitrogen can put it further. Its conduction edge passes over up to as many empty levels that are spread over fewer than ten atoms.", "run_times": ["r²SCAN and HSE06 on the channel's crystal (8 atoms): 8 s on 16 vCPUs (Intel Xeon).", "melt, quench and vibrations of the glass with PET-MAD, 6 runs (120 atoms): 1,881 to 2,859 s each on 4 vCPUs (AMD EPYC).", "r²SCAN relaxation of the glass in the DFT code, 6 runs (120 atoms): 203 to 392 s each on 16 vCPUs (AMD EPYC).", "levels of the glass in the DFT code, once with HSE06 and twice with dielectric-dependent PBE0, 6 runs (120 atoms): 291 to 526 s each on 16 vCPUs (AMD EPYC, Intel Xeon).", "melt and quench of the insulator on the channel with PET-MAD, 10 runs (285 atoms): 1,170 to 2,251 s each on 16 vCPUs (AMD EPYC).", "r²SCAN relaxation of the stack in the DFT code, 10 runs (381 atoms): 179 to 262 s each on 16 vCPUs (AMD EPYC, Intel Xeon)."]}